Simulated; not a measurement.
{"material": "amorphous Ge₃₁Si₂₀S₄₀.₂Se₈.₈", "family": "chalcogenide glasses", "design": {"Ge": 31, "As": 0, "Sb": 0, "Si": 20, "Ga": 0, "chalcogens": {"S": 82, "Se": 18}}, "nominal_atomic_percent": {"Ge": 31, "Si": 20, "S": 40.18, "Se": 8.82}, "method": "A learned potential (a NEP fitted to r²SCAN-D3) cooled 16 melts of about 400 atoms from 1400 K at 0.5 K/ps in LAMMPS. The melts were cooled under 0.1 GPa, which was then released. The densities and neighbours are the potential's, at 300 K, over the 16 that stayed amorphous. The mean coordination counts an atom's neighbours, which lie within 1.18 times the sum of the covalent radii. The neighbours are counted in the same way. The rest are means over small cells, which the potential quenched faster. r²SCAN-D3 in the DFT code relaxed the atoms without spin, in a cell whose volume the potential had set, and HSE06 was run on the result. A gap lies between a cell's highest filled and lowest empty levels at Γ. The gap without tail states leaves about four orbitals per hundred atoms out of each band. The formation energy is from the elements' crystals, with no correction. The quench is many orders of magnitude faster than any real melt's, and the glass has no hydrogen or pores, so a deposited film may be denser or lighter. This composition may crystallise or unmix when it is really melted. In tests r²SCAN-D3 lowered the potential's resting cells by 20 to 75 meV/atom, so the potential's structures are approximate.", "check_against_measurements": {"summary": "This method's density was compared with 44 bulk chalcogenide glasses. It was 5% low on average and 12% low at worst, and a change between any two was off by 4.4% (root mean square). Between like glasses of one series it did no better than keeping the volume of an atom constant. The error follows the composition, for a reason that is unchecked. Ge–As–Se glasses with at most 25% Ge and at least 60% Se were 6 to 10% too light and GeS₂ 12%, while selenides with 33 to 40% Ge were within 2%, glasses with Ga within about 3%, and tellurides 0 to 5% too light. The number density is the same quantity over the known mean mass, so it has the same errors. No deposited film was compared, and nor was any gap, formation energy or coordination number.", "properties": {"density": {"bar": "met", "least_change_taken_as_resolved": "13%"}, "number density": {"bar": "met", "least_change_taken_as_resolved": "13%"}}}, "density_g_per_cm3": {"mean": 2.794, "standard_error": 0.014}, "atoms_per_nm3": {"mean": 35.076, "standard_error": 0.182}, "mean_coordination": {"mean": 2.989, "standard_error": 0.003}, "formation_energy_ev_per_atom": {"mean": -0.28, "standard_error": 0.004}, "r2scan_gap_ev": {"mean": 1.062, "standard_error": 0.063}, "r2scan_gap_without_tail_states_ev": {"mean": 1.786, "standard_error": 0.064}, "hse06_gap_ev": {"mean": 1.42, "standard_error": 0.069}, "hse06_gap_without_tail_states_ev": {"mean": 2.206, "standard_error": 0.076}, "each_glass_density_g_per_cm3": [2.864, 2.825, 2.81, 2.841, 2.788, 2.813, 2.828, 2.698, 2.828, 2.775, 2.65, 2.847, 2.799, 2.726, 2.8, 2.818], "neighbours": {"Ge": {"Ge": {"number": 2.742, "distance_angstrom": 2.494}, "Si": {"number": 0.133, "distance_angstrom": 2.416}, "S": {"number": 0.58, "distance_angstrom": 2.359}, "Se": {"number": 0.292, "distance_angstrom": 2.487}}, "Si": {"Ge": {"number": 0.205, "distance_angstrom": 2.416}, "Si": {"number": 0.072, "distance_angstrom": 2.467}, "S": {"number": 3.242, "distance_angstrom": 2.138}, "Se": {"number": 0.512, "distance_angstrom": 2.294}}, "S": {"Ge": {"number": 0.448, "distance_angstrom": 2.359}, "Si": {"number": 1.614, "distance_angstrom": 2.138}}, "Se": {"Ge": {"number": 1.027, "distance_angstrom": 2.487}, "Si": {"number": 1.161, "distance_angstrom": 2.294}}}, "small_cells": {"asked": 6, "relaxed": 6, "with_hse06": 6, "whose_relaxation_ended_early": 0, "with_crystalline_order": 0}, "run_times": ["a learned potential's quench at 0.5 K/ps in LAMMPS, 4 melts to a run, 4 runs (399 to 401 atoms): 8,189 to 8,534 s each on 4 vCPUs (AMD EPYC).", "a learned potential's quench of 6 small cells in LAMMPS (80 atoms): 407 s on 4 vCPUs (AMD EPYC).", "r²SCAN-D3 relaxation, 6 runs (79 to 81 atoms): 103 to 191 s each on 16 vCPUs (AMD EPYC).", "r²SCAN-D3 single point, 6 runs (79 to 81 atoms): 8 to 11 s each on 16 vCPUs (AMD EPYC).", "HSE06 single point, 6 runs (79 to 81 atoms): 21 to 38 s each on 16 vCPUs (AMD EPYC)."]}